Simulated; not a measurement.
{"material": "amorphous SiO₂/largely crystalline HfO₂ with an oxide layer of 50% Ta and 50% Y, at 3.6×10¹⁴ cations/cm²", "family": "thinner and thicker dipole layers between amorphous silica and largely crystalline hafnia", "design": {"dopant": "Y", "codopant": "Ta", "share": 50, "cations": 4}, "added_cations_1e14_per_cm2": {"Ta": 1.81, "Y": 1.81}, "method": "Learned potentials made this structure. NEP89 quenched the two films, and PET-MAD relaxed them, and then, with every mass set to 25 u, melted the middle of the stack at 5000 K, held it at 3200 K for 4.5 ps, cooled it to 1400 K in 9 ps and then to 100 K, and relaxed it. r²SCAN at 500 eV (PAW, Γ point, dipole correction) then relaxed it for up to 12 steps, towards 0.12 eV/Å. Atoms tagged 0 stayed where the potentials put them, and those tagged 2 moved as one body. The undoped stacks' and crystalline oxides' values were calculated beforehand in the DFT code, with the same PAW files. A threshold shift is the vacuum step of a blank, which is the same stack with a layer of HfO₂, less this stack's. The blank's layer has as many cations as this one. What HSE06 adds to the blank is taken from a blank with eight. No cell was tested for whether bonds still join the silica to the hafnia.", "check_against_measurements": "At this dose the method failed its check. With La, Al and Y, mean shifts from the blank were 0.165 V off, where predicting no shift gives 0.166, though the three came out in the measured order. From the stack with no layer, which wasn't the check's zero, they were 0.05 V off. The measured values were interpolated or scaled from other doses, and the other elements and quantities are unchecked at this one. Measured with Ta alone, in other stacks: about +0.1 V from a cap of unknown dose (Sato et al., VLSI Symposium 2008). Measured with Y alone, in other stacks: −0.14 V for 0.1 nm of its oxide, and −0.22 V for 0.7 nm (Zheng et al., IEEE Transactions on Electron Devices, 2022).", "limits": "There is no silicon channel, gate metal or fixed charge, and the layer was put at the interface by hand. The potentials have no explicit long-range electrostatics. PET-MAD's energies favour large dipoles more than r²SCAN's do, so it probably exaggerates differences between layers. The slab's free faces can set its gap. The melt's height is fixed by an assumed volume for each oxide, which the added thickness mostly repeats.", "note": "This is one small glass. Its step scatters from glass to glass by 0.6 to 1.2 V, depending on the layer, so only the mean of many is a prediction. A state's shares are as the DFT code divides it among the atoms, and another division would give other shares.", "zero_of_the_shifts": "The blank only adds HfO₂ to HfO₂, which should shift nothing, yet its vacuum step lies 0.21 ± 0.05 V from that of the stack with no layer, for an unknown cause. So the zero of these shifts is unsure by about that much, and those from the blank were mostly more negative than the measured ones. This layer's mean shift is negative from the blank and positive from the stack with no layer, so the calculation doesn't show which way it moves a threshold.", "threshold_shift_of_all_cells_V": {"mean": -0.13, "standard_error": 0.082, "cells": 127, "mean_from_the_stack_with_no_layer": 0.084}, "r2SCAN": {"vacuum_step_hafnia_less_silica_eV": -0.817, "slab_gap_eV": 4.056, "highest_filled_state_shares": {"O": 0.95, "Si": 0.0, "Hf": 0.05, "Y": 0.0, "Ta": 0.0}, "lowest_empty_state_shares": {"O": 0.34, "Si": 0.02, "Hf": 0.04, "Y": 0.01, "Ta": 0.59}, "threshold_shift_V": -0.355, "largest_force_left_eV_per_angstrom": 0.108, "dopants": {"Ta": {"effective_coordination_number": 4.33, "oxygen_bond_angstrom": 1.899, "share_of_its_oxygens_on_Si": 0.33, "share_of_its_oxygens_on_Hf": 0.67}, "Y": {"effective_coordination_number": 5.51, "oxygen_bond_angstrom": 2.254, "share_of_its_oxygens_on_Si": 0.3, "share_of_its_oxygens_on_Hf": 0.7}}, "Si_O_Si_bridges": 44, "oxygens_on_one_Si": 8, "O_O_bonds": 0}, "structure_from_the_learned_potentials": {"cell_angstrom": [10.5, 10.5, 28.0], "elements": "O Si O Si O O O Si O O Si Si O O Si Si O Si O Si O O O O O O Si O O Si Si O Si O O O O O O O O O Si O Si Si Si Si O O O O O O O O Si Si O O O O Si Si O O Si O O O O Si O O Hf O Hf O O O O O O O Hf Hf O Hf O O O O O O O O O O O Hf O Hf O O O Hf Hf O Hf O Hf O O O O Hf O O O O O Hf Hf Hf O Hf O Hf O O O O O Hf Hf O Hf Hf Hf O Hf O Hf O O O O O Y Y O Ta O Ta O O", "tags": "100110101110011100010110001110011100100000011001011110001000101100111110121121111111111222122111222222212111222122212121222111112221211222211122111111111111", "positions_angstrom": [[4.668, 3.26, 11.752], [8.084, 5.656, 6.563], [2.458, 1.23, 7.759], [9.286, 8.162, 13.897], [3.813, 6.337, 9.948], [4.621, 7.228, 5.468], [1.118, 0.76, 10.586], [8.967, 0.831, 7.147], [2.653, 7.311, 13.118], [5.96, 7.468, 10.034], [1.104, 1.579, 12.056], [7.81, 8.662, 6.765], [7.625, 8.585, 8.398], [8.504, 7.16, 10.492], [5.286, 6.102, 10.57], [6.399, 8.94, 9.406], [8.011, 5.58, 8.192], [2.859, 3.557, 5.73], [8.404, 7.239, 6.236], [10.155, 4.346, 11.824], [5.014, 1.647, 7.206], [3.202, 4.481, 17.184], [8.196, 8.404, 12.734], [6.356, 9.006, 6.133], [0.539, 3.223, 7.928], [4.599, 8.04, 7.932], [4.66, 3.284, 10.129], [9.344, 4.745, 10.483], [5.402, 5.825, 12.155], [5.016, 5.669, 5.882], [3.93, 6.607, 8.358], [7.125, 9.539, 10.714], [1.227, 7.393, 9.196], [5.566, 4.653, 9.851], [9.648, 1.973, 6.199], [4.716, 5.544, 7.46], [9.679, 9.548, 10.75], [10.43, 6.488, 8.916], [6.643, 5.344, 5.798], [5.637, 10.237, 8.721], [2.336, 6.854, 8.116], [2.965, 3.714, 7.342], [6.07, 1.26, 8.353], [0.596, 3.073, 11.579], [8.409, 8.654, 11.172], [10.417, 3.417, 6.409], [4.815, 8.59, 6.402], [1.247, 7.075, 12.363], [9.85, 0.458, 8.442], [0.21, 8.104, 13.06], [0.206, 0.842, 13.121], [3.065, 3.036, 9.657], [1.478, 7.228, 10.791], [3.967, 4.629, 5.135], [7.546, 1.38, 7.706], [0.984, 8.976, 9.007], [7.965, 3.331, 14.047], [3.644, 0.997, 6.617], [3.87, 9.921, 6.187], [9.304, 4.615, 6.178], [2.5, 1.915, 13.014], [1.226, 3.705, 5.426], [9.002, 6.004, 9.471], [5.159, 4.358, 12.839], [8.76, 9.914, 6.36], [3.258, 1.998, 5.37], [0.173, 10.23, 9.676], [8.51, 4.068, 15.394], [5.711, 2.165, 9.62], [9.159, 4.061, 13.087], [9.07, 9.302, 15.006], [2.073, 2.758, 8.294], [1.245, 3.481, 15.146], [3.164, 9.023, 21.043], [8.379, 3.68, 17.444], [8.469, 5.096, 18.875], [1.412, 7.908, 21.328], [1.384, 5.079, 18.906], [3.83, 4.453, 13.808], [4.546, 8.12, 15.292], [1.465, 7.616, 19.239], [10.032, 2.343, 17.111], [4.832, 2.096, 18.949], [10.311, 7.649, 17.294], [2.947, 1.051, 18.677], [3.175, 6.061, 18.744], [6.243, 10.047, 17.515], [10.162, 10.495, 22.431], [8.411, 4.093, 22.857], [4.91, 4.092, 22.865], [3.009, 7.324, 17.141], [8.414, 1.287, 22.806], [1.414, 9.347, 22.855], [4.888, 7.579, 19.108], [9.129, 6.723, 14.606], [1.348, 2.446, 19.181], [10.161, 9.023, 21.042], [8.41, 9.345, 22.857], [4.911, 6.536, 22.808], [3.163, 5.243, 22.433], [10.159, 1.246, 20.847], [3.164, 10.492, 22.434], [1.409, 6.537, 22.8], [8.44, 2.413, 19.199], [1.408, 1.288, 22.804], [10.135, 1.014, 18.709], [10.183, 6.31, 18.743], [3.432, 9.849, 17.794], [6.662, 10.493, 22.434], [3.164, 3.773, 21.042], [8.41, 2.657, 21.331], [8.41, 7.578, 19.2], [6.658, 3.774, 21.044], [3.164, 1.246, 20.851], [4.912, 9.344, 22.861], [1.348, 3.597, 17.434], [6.656, 6.497, 20.852], [1.322, 10.372, 19.1], [6.659, 9.024, 21.041], [10.36, 10.261, 17.083], [10.161, 6.495, 20.847], [8.41, 7.908, 21.331], [6.66, 5.242, 22.435], [1.413, 8.93, 17.614], [4.92, 4.987, 18.974], [10.296, 5.206, 14.946], [6.673, 7.439, 17.152], [4.946, 8.546, 17.235], [1.414, 4.095, 22.857], [3.163, 6.496, 20.85], [4.915, 1.287, 22.81], [6.832, 2.297, 17.206], [8.413, 6.534, 22.801], [5.055, 3.536, 17.379], [6.68, 6.205, 18.72], [10.163, 3.771, 21.042], [4.912, 7.906, 21.332], [1.413, 2.657, 21.33], [10.163, 5.243, 22.43], [10.216, 4.93, 16.992], [6.81, 1.021, 18.723], [8.171, 1.787, 14.238], [4.911, 2.656, 21.334], [6.66, 1.248, 20.85], [1.507, 6.147, 15.234], [1.79, 9.058, 15.517], [6.509, 3.881, 13.576], [4.491, 2.604, 15.557], [9.921, 0.822, 15.076], [8.423, 8.834, 17.256], [6.599, 4.773, 17.165], [2.752, 7.588, 15.04], [2.434, 1.904, 16.944], [2.976, 2.94, 14.557], [8.466, 10.389, 18.855], [0.559, 5.543, 12.57]]}, "structure_after_r2SCAN": {"cell_angstrom": [10.5, 10.5, 28.0], "elements": "O Si O Si O O O Si O O Si Si O O Si Si O Si O Si O O O O O O Si O O Si Si O Si O O O O O O O O O Si O Si Si Si Si O O O O O O O O Si Si O O O O Si Si O O Si O O O O Si O O Hf O Hf O O O O O O O Hf Hf O Hf O O O O O O O O O O O Hf O Hf O O O Hf Hf O Hf O Hf O O O O Hf O O O O O Hf Hf Hf O Hf O Hf O O O O O Hf Hf O Hf Hf Hf O Hf O Hf O O O O O Y Y O Ta O Ta O O", "tags": "100110101110011100010110001110011100100000011001011110001000101100111110121121111111111222122111222222212111222122212121222111112221211222211122111111111111", "positions_angstrom": [[4.549, 3.223, 11.733], [8.084, 5.656, 6.563], [2.458, 1.23, 7.759], [9.124, 7.97, 13.836], [3.791, 6.333, 9.943], [4.621, 7.228, 5.468], [1.108, 0.697, 10.578], [8.967, 0.831, 7.147], [2.524, 7.096, 13.062], [5.939, 7.451, 10.057], [1.038, 1.484, 12.049], [7.81, 8.662, 6.765], [7.625, 8.585, 8.398], [8.496, 7.124, 10.473], [5.243, 6.09, 10.606], [6.377, 8.923, 9.4], [8.011, 5.58, 8.192], [2.859, 3.557, 5.73], [8.404, 7.239, 6.236], [10.036, 4.218, 11.753], [5.014, 1.647, 7.206], [2.991, 4.224, 17.034], [8.065, 8.313, 12.678], [6.356, 9.006, 6.133], [0.539, 3.223, 7.928], [4.599, 8.04, 7.932], [4.629, 3.274, 10.124], [9.288, 4.665, 10.398], [5.25, 5.777, 12.193], [5.016, 5.669, 5.882], [3.93, 6.607, 8.358], [7.115, 9.536, 10.688], [1.22, 7.392, 9.187], [5.54, 4.644, 9.882], [9.648, 1.973, 6.199], [4.716, 5.544, 7.46], [9.652, 9.508, 10.738], [10.43, 6.488, 8.916], [6.643, 5.344, 5.798], [5.637, 10.237, 8.721], [2.336, 6.854, 8.116], [2.965, 3.714, 7.342], [6.07, 1.26, 8.353], [0.496, 2.957, 11.548], [8.375, 8.62, 11.144], [10.417, 3.417, 6.409], [4.815, 8.59, 6.402], [1.112, 6.937, 12.313], [9.85, 0.458, 8.442], [0.066, 7.943, 13.028], [0.145, 0.729, 13.103], [3.035, 3.037, 9.648], [1.43, 7.193, 10.775], [3.967, 4.629, 5.135], [7.546, 1.38, 7.706], [0.984, 8.976, 9.007], [7.804, 3.149, 13.916], [3.644, 0.997, 6.617], [3.87, 9.921, 6.187], [9.304, 4.615, 6.178], [2.433, 1.812, 12.974], [1.226, 3.705, 5.426], [9.004, 5.981, 9.456], [4.998, 4.294, 12.858], [8.76, 9.914, 6.36], [3.258, 1.998, 5.37], [0.146, 10.202, 9.674], [8.345, 3.827, 15.29], [5.694, 2.167, 9.617], [8.997, 3.906, 12.973], [8.886, 9.095, 14.953], [2.073, 2.758, 8.294], [1.038, 3.302, 15.05], [2.927, 8.71, 20.911], [8.16, 3.422, 17.325], [8.243, 4.821, 18.76], [1.175, 7.596, 21.196], [1.169, 4.8, 18.787], [3.683, 4.318, 13.85], [4.358, 7.918, 15.193], [1.246, 7.328, 19.102], [9.817, 2.092, 16.975], [4.605, 1.814, 18.835], [10.081, 7.402, 17.178], [2.725, 0.792, 18.533], [2.953, 5.785, 18.62], [6.015, 9.784, 17.425], [9.926, 10.183, 22.299], [8.174, 3.78, 22.725], [4.673, 3.78, 22.733], [2.813, 7.065, 17.027], [8.177, 0.974, 22.674], [1.177, 9.034, 22.723], [4.653, 7.296, 18.988], [8.927, 6.516, 14.49], [1.127, 2.163, 19.028], [9.924, 8.71, 20.91], [8.174, 9.032, 22.725], [4.674, 6.223, 22.676], [2.926, 4.93, 22.301], [9.922, 0.933, 20.715], [2.927, 10.179, 22.302], [1.172, 6.224, 22.668], [8.225, 2.139, 19.069], [1.171, 0.976, 22.672], [9.914, 0.748, 18.584], [9.956, 6.042, 18.612], [3.211, 9.598, 17.668], [6.425, 10.181, 22.302], [2.928, 3.46, 20.91], [8.173, 2.345, 21.199], [8.177, 7.296, 19.068], [6.421, 3.461, 20.912], [2.927, 0.933, 20.719], [4.676, 9.031, 22.729], [1.117, 3.353, 17.308], [6.42, 6.184, 20.72], [1.109, 10.106, 18.975], [6.422, 8.712, 20.909], [10.158, 10.019, 16.972], [9.925, 6.182, 20.715], [8.174, 7.596, 21.199], [6.424, 4.929, 22.303], [1.187, 8.675, 17.495], [4.695, 4.707, 18.856], [10.102, 4.999, 14.846], [6.446, 7.175, 17.034], [4.734, 8.29, 17.127], [1.178, 3.782, 22.725], [2.926, 6.184, 20.718], [4.678, 0.974, 22.678], [6.624, 2.034, 17.097], [8.176, 6.221, 22.669], [4.859, 3.268, 17.284], [6.458, 5.934, 18.594], [9.926, 3.458, 20.91], [4.675, 7.593, 21.2], [1.177, 2.344, 21.198], [9.926, 4.93, 22.298], [9.998, 4.695, 16.897], [6.593, 0.755, 18.608], [7.995, 1.596, 14.037], [4.674, 2.343, 21.202], [6.424, 0.935, 20.718], [1.279, 5.961, 15.155], [1.593, 8.844, 15.413], [6.364, 3.779, 13.531], [4.389, 2.358, 15.461], [9.706, 0.632, 14.982], [8.192, 8.578, 17.139], [6.385, 4.513, 17.039], [2.566, 7.373, 14.968], [2.266, 1.688, 16.763], [2.828, 2.764, 14.573], [8.246, 10.121, 18.722], [0.414, 5.418, 12.483]]}, "run_times": ["melt and quench of 2 cells with the learned potential PET-MAD, 64 runs (156 atoms): 2,221 to 5,518 s each on 4 vCPUs (AMD EPYC, Intel Xeon).", "r²SCAN relaxation, 127 runs (156 atoms): 96 to 543 s each on 16 vCPUs (AMD EPYC, Intel Xeon).", "HSE06 single point, 4 runs (156 atoms): 345 to 803 s each on 16 vCPUs (AMD EPYC, Intel Xeon)."]}